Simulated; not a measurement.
{"formula": "Sr(NH3)2Br2", "space_group": "C2/m", "property": "electric field gradients and quadrupole couplings", "method": {"name": "r²SCAN+rVV10", "program": "dft", "known_error": "In our tests on 74 crystals, 83 quadrupole couplings of various elements lay typically 10% from the measured ones, and within 25% four times in five, though small ones can be far off."}, "notes": ["The gradients are for atoms at rest. Vzz is the tensor's principal value of largest size. A coupling is the size of eQVzz/h, for the isotope's tabulated quadrupole moment Q (Stone, IAEA, INDC(NDS)-0833, 2021). A site's number counts its element's sites in the structure's order.", "Our tests had no ²H, and no ¹⁴N in a molecule. Where water or a CH₃, NH₃ or NH₄ group turns, a measured coupling is an average, and can be far smaller.", "The remaining notes are on the crystal's structure and ground state.", "The gap in r²SCAN+rVV10 is typically 20 to 30% too narrow, by our tests."], "structure": {"cell": {"a": 13.46, "b": 4.52, "c": 6.128, "beta": 97.19}, "sites": [["Sr", "2a", 0, 0, 0], ["N", "4i", 0.137, 0, 0.3478], ["H", "4i", 0.2064, 0, 0.2975], ["H", "8j", 0.1342, 0.1786, 0.4483], ["Br", "4i", 0.387, 0, 0.1932]], "relaxed_in": "r²SCAN+rVV10", "starting_structure": "a calculated one from the Alexandria database"}, "values": {"sites": {"Sr": {"Vzz_1e21_V_per_m2": -7.9, "asymmetry": 0.32, "isotope": "87Sr", "quadrupole_coupling_size_MHz": 58.3, "highest_NQR_line_MHz": 9.63}, "N": {"Vzz_1e21_V_per_m2": -7.16, "asymmetry": 0.03, "isotope": "14N", "quadrupole_coupling_size_MHz": 3.54, "highest_NQR_line_MHz": 2.68}, "H1": {"Vzz_1e21_V_per_m2": 3.46, "asymmetry": 0.1, "isotope": "2H", "quadrupole_coupling_size_MHz": 0.239, "highest_NQR_line_MHz": 0.186}, "H2": {"Vzz_1e21_V_per_m2": 3.53, "asymmetry": 0.11, "isotope": "2H", "quadrupole_coupling_size_MHz": 0.244, "highest_NQR_line_MHz": 0.189}, "Br": {"Vzz_1e21_V_per_m2": -4.62, "asymmetry": 0.27, "Vzz_axis": "at 61° to the line to its nearest atom, an H", "isotope": "79Br", "quadrupole_coupling_size_MHz": 34.5, "highest_NQR_line_MHz": 17.5}}}, "ground_state": {"method": "r²SCAN+rVV10", "program": "dft", "energy_above_hull_meV_per_atom": 0, "magnetic_order": "none"}, "notes_on_the_results": {"notes": ["By Löwdin's projections, Br's p orbital along the axis of Vzz holds 1.88 electrons, and the two across it 1.83 each on average. These counts move charge from anions to cations, so they compare only between sites with like neighbours, and to about 0.03 electron. In our tests an imbalance of under 0.2 electron followed the gradient poorly."]}, "run_times": {"this_property": ["r²SCAN+rVV10 single point with electric field gradients (11 atoms, 216 k-points): 5 s on 16 vCPUs (AMD EPYC).", "r²SCAN+rVV10 single point (11 atoms, 216 k-points): 6 s on 16 vCPUs (AMD EPYC).", "Together these used 2.9 vCPU-minutes."]}}